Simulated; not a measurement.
{"formula": "Sc2Ni9Zn", "space_group": "P4/mmm", "property": "relaxed structure and formation energy", "method": {"name": "r²SCAN", "program": "dft", "known_error": "On magnetic metals in our tests, it missed measured formation enthalpies by 0.08 eV per atom and volumes by 2% on average. Its competing phases and elements may have used any of our builds. Put on one zero, their energies agreed within 0.13 meV per atom in nine of ten, but about one magnetic run in fifty ended in another state."}, "notes": ["A learned potential took the relaxation's first steps, and DFT finished it. No distortion of lower symmetry was looked for, except any that an order of spins or orbitals brings, so the crystal may be unstable against one.", "The hull is built from a list of measured and predicted phases of these elements, in the same method. Most of those were relaxed by a learned potential and then loosely by DFT, which in a few left the potential's cell as it was.", "In our tests the cohesive energies of 22 transition metals missed by 0.4 eV per atom on average, and a compound carries its elements' errors in proportion.", "The states at the Fermi level are averaged over about 0.1 eV.", "A label such as Ni1 counts that element's sites, in the structure's order.", "The formation energy is relative to hcp Sc (ferromagnetic in r²SCAN, unlike the real metal; the moments lower that metal by about 40 meV per Sc atom), ferromagnetic fcc Ni and hcp Zn.", "Our list of phases has no other structure of this formula, so none was compared.", "r²SCAN can give a metal moments that are too large, or that the real one lacks, and can choose the wrong order."], "structure": {"cell": {"a": 3.65, "c": 10.751}, "sites": [["Sc", "2g", 0, 0, 0.3276], ["Ni", "1c", 0.5, 0.5, 0], ["Ni", "2e", 0, 0.5, 0.5], ["Ni", "2h", 0.5, 0.5, 0.3291], ["Ni", "4i", 0, 0.5, 0.1553], ["Zn", "1a", 0, 0, 0]], "relaxed_in": "r²SCAN", "before_relaxation": {"source": "a calculated one from the Alexandria database", "space_group": "P4/mmm", "cell": {"a": 3.685, "c": 10.904}, "sites": [["Sc", "2g", 0, 0, 0.3282], ["Ni", "1c", 0.5, 0.5, 0], ["Ni", "2e", 0, 0.5, 0.5], ["Ni", "2h", 0.5, 0.5, 0.3296], ["Ni", "4i", 0, 0.5, 0.156], ["Zn", "1a", 0, 0, 0]]}}, "values": {"formation_energy_eV_per_atom": -0.277, "energy_above_hull_meV_per_atom": 52, "cohesive_energy_eV_per_atom": 4.56, "band_gap_eV": 0.0, "states_at_fermi_level_per_eV_per_atom": 0.63, "unenhanced_sommerfeld_coefficient_mJ_per_K2_per_mol_of_atoms": 1.48, "density_g_per_cm3": 7.92, "volume_Å3_per_atom": 11.94, "magnetic_order": "ferromagnetic", "kind_of_order_is_decided_in_this_method": true, "net_moment_μB_per_formula_unit": 2.68, "dimensions_of_bonding": 3, "is_polar": false, "nearest_neighbours_Å": {"Ni–Ni": 2.47, "Ni–Zn": 2.47, "Sc–Ni": 2.58}, "neighbours": {"Sc": "12 Ni (4 at 2.58 and 8 at 2.60 Å) [cuboctahedron]", "Ni1": "8 Ni at 2.47 Å and 4 Zn at 2.58 Å [cuboctahedron]", "Ni2": "8 Ni (4 at 2.58 and 4 at 2.59 Å) and 4 Sc at 2.60 Å [cuboctahedron]", "Ni3": "4 Sc at 2.58 Å and 8 Ni (4 at 2.59 and 4 at 2.61 Å) [cuboctahedron]", "Ni4": "8 Ni (2 at 2.47, 4 at 2.58 and 2 at 2.61 Å), 2 Zn at 2.47 Å and 2 Sc at 2.60 Å [cuboctahedron]", "Zn": "12 Ni (8 at 2.47 and 4 at 2.58 Å) [cuboctahedron]"}, "shortest_distances_of_other_pairs_Å": {"Sc–Zn": 3.52, "Sc–Sc": 3.65, "Zn–Zn": 3.65}, "lowest_mixture_of_other_formulas": [{"formula": "ScNi4Zn", "space_group": "F-43m", "share_of_atoms": 0.5, "formation_energy_eV_per_atom": -0.384, "structure_is_by_analogy": true}, {"formula": "ScNi4", "space_group": "C2/m", "share_of_atoms": 0.417, "formation_energy_eV_per_atom": -0.329, "structure_is_by_analogy": true}, {"formula": "Ni", "share_of_atoms": 0.083}], "energy_above_that_mixture_meV_per_atom": 52}, "run_times": {"relaxation_and_ground_state": ["The learned potential PET-OMat, first guess at the structure, which DFT may not use (12 atoms): 9 s on 4 vCPUs (AMD EPYC).", "r²SCAN single point, 12 runs (12 atoms): from 15 s (324 k-points, light settings) to 65 s (324 k-points, spin-polarised, light settings) on 4 vCPUs, summing to 7.8 min.", "r²SCAN single point, 2 runs (12 atoms, spin-polarised): 20 s (324 k-points, light settings) and 21 s (588 k-points) on 16 vCPUs (Intel Xeon).", "r²SCAN relaxation (12 atoms, 256 k-points, spin-polarised, 5 steps): 19 s on 16 vCPUs (Intel Xeon).", "r²SCAN single point with band energies (12 atoms, 588 k-points, bands at 156 k-points, spin-polarised): 35 s on 16 vCPUs (Intel Xeon).", "Together these used 57 vCPU-minutes."]}}